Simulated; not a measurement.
{"material": "amorphous B₀.₅Ga₀.₅O₁.₂₉N₀.₁₄ on InGaP₂", "family": "amorphous insulators on silicon, germanium and other cubic channels", "design": {"channel": "InGaP2", "host": "Ga", "guest": "B", "share": 0.5, "nitrogen": 0.1}, "what": "one cell of amorphous B₀.₅Ga₀.₅O₁.₂₉N₀.₁₄", "formula": "Ga27B27N8O69", "method": "Quenched from the melt with the learned potential PET-MAD, which also gave the vibrations, and relaxed with its cell in r²SCAN (our DFT code). The gap with vibrations is from one snapshot, so its difference from the gap at rest is noisy. A gap is at Γ. It passes over one filled level for every 20 anions, and up to as many empty ones that are spread over fewer than ten atoms. The optical permittivity is from r²SCAN in VASP.", "check_against_measurements": {"summary": "This method failed its check, against internal photoemission from one group on 12 channels and photoemission from seven groups on silicon. Between channels, a change in the insulator's conduction edge over the channel's valence edge was 0.68 eV off (root mean square), where 0.5 was allowed and predicting no change gives 0.70. A change of insulator was 0.69 eV off for electrons, against 0.64, and 0.87 for holes, against 0.92. Without silica, both were about twice as far off as predicting no change. Against internal photoemission, the conduction edges of insulators other than silica lay 0.5 eV too low on silicon, on average, and 0.5 eV too high on germanium. Barriers for holes were 0.7 eV too high on average, and Al₂O₃'s and HfO₂'s on silicon 0.9 to 2.3 eV too high. Nine of the alloy channels weren't compared, SiGe among them. The channel's gap, which the barrier for electrons subtracts, is unchecked, as are the density, the permittivity and the bonds.", "properties": {}}, "caveats": ["By our own rule, a cell is partly crystallised if its cations' strongest Bragg peak is over half a perfect crystal's. Glassy ones have 0.15 to 0.4 of it, and some lie between.", "The hybrid's gaps of these glasses can miss those of real films by about 2 eV either way. Silica's is 9.9 eV against a measured 8.9 (Afanas'ev and Stesmans, 2000)."], "quench_ps": 14.7, "partly_crystallised": false, "density_g_cm3": 3.093, "optical_permittivity_zz": 2.561, "gap_ev": {"r2scan": 3.589, "hse06": 4.702, "dielectric_dependent_pbe0": 6.853, "dielectric_dependent_pbe0_with_vibrations": 6.722}, "cations": {"B": {"anions_around": 3.037, "median_bond_angstrom": 1.384}, "Ga": {"anions_around": 4.37, "median_bond_angstrom": 1.895}}, "largest_force_left_ev_angstrom": 0.052, "structure_from_learned_potential": {"lattice_angstrom": [[12.204, 0.0, 0.0], [0.0, 12.204, 0.0], [0.0, 0.0, 12.204]], "sites_fractional": [["O", 0.2184, 0.1924, 0.5788], ["B", 0.4295, 0.0558, 0.0676], ["B", 0.6585, 0.6052, 0.7729], ["O", 0.3846, 0.6005, 0.7513], ["O", 0.4757, 0.4473, 0.8347], ["O", 0.3273, 0.8429, 0.5751], ["O", 0.9249, 0.2906, 0.5131], ["O", 0.1193, 0.2926, 0.8989], ["B", 0.5876, 0.9097, 0.1157], ["O", 0.9058, 0.9743, 0.0214], ["B", 0.1436, 0.3238, 0.0077], ["O", 0.1322, 0.0548, 0.9655], ["N", 0.1184, 0.4486, 0.5065], ["Ga", 0.0619, 0.9355, 0.0348], ["O", 0.4, 0.0212, 0.603], ["O", 0.4465, 0.226, 0.7333], ["O", 0.1333, 0.4381, 0.0235], ["Ga", 0.3918, 0.1804, 0.8817], ["B", 0.7963, 0.3742, 0.0922], ["O", 0.1554, 0.5914, 0.3708], ["O", 0.1773, 0.4714, 0.8298], ["O", 0.8681, 0.9393, 0.4926], ["Ga", 0.7475, 0.6041, 0.9925], ["O", 0.3753, 0.6667, 0.1206], ["O", 0.9677, 0.6459, 0.5381], ["B", 0.403, 0.8353, 0.367], ["O", 0.7366, 0.4389, 0.0222], ["O", 0.1609, 0.6779, 0.1776], ["B", 0.7314, 0.2736, 0.2768], ["Ga", 0.6124, 0.8919, 0.4328], ["B", 0.1856, 0.5245, 0.9401], ["Ga", 0.4408, 0.3733, 0.6962], ["O", 0.7458, 0.5712, 0.8366], ["O", 0.3107, 0.7666, 0.3643], ["Ga", 0.8323, 0.4905, 0.2607], ["O", 0.8019, 0.2642, 0.3642], ["B", 0.7844, 0.9582, 0.5678], ["Ga", 0.9381, 0.7304, 0.9226], ["N", 0.737, 0.3682, 0.2017], ["B", 0.4464, 0.3887, 0.9415], ["O", 0.255, 0.7432, 0.9905], ["O", 0.8601, 0.1063, 0.8875], ["Ga", 0.1966, 0.1126, 0.0962], ["B", 0.309, 0.6522, 0.028], ["Ga", 0.9731, 0.4922, 0.5219], ["O", 0.9904, 0.8834, 0.6709], ["O", 0.9689, 0.5188, 0.1922], ["Ga", 0.0506, 0.6261, 0.2573], ["O", 0.6707, 0.4724, 0.465], ["B", 0.669, 0.0835, 0.2936], ["O", 0.0718, 0.3411, 0.711], ["O", 0.1134, 0.6159, 0.9464], ["O", 0.7951, 0.7578, 0.9741], ["Ga", 0.7227, 0.7458, 0.2449], ["O", 0.6671, 0.6133, 0.663], ["B", 0.1813, 0.5408, 0.4675], ["Ga", 0.6094, 0.4575, 0.1174], ["B", 0.8869, 0.0033, 0.9134], ["Ga", 0.2508, 0.5597, 0.6995], ["Ga", 0.0378, 0.7311, 0.6638], ["O", 0.8853, 0.4406, 0.3984], ["Ga", 0.9217, 0.319, 0.6615], ["O", 0.357, 0.5364, 0.3134], ["O", 0.4903, 0.4373, 0.4045], ["O", 0.5457, 0.4081, 0.5953], ["O", 0.2559, 0.5973, 0.5332], ["O", 0.997, 0.9526, 0.3364], ["O", 0.6533, 0.192, 0.2649], ["O", 0.5028, 0.3959, 0.033], ["B", 0.1594, 0.0928, 0.5597], ["Ga", 0.8942, 0.5377, 0.7924], ["O", 0.3403, 0.1043, 0.1149], ["N", 0.5958, 0.8032, 0.1744], ["O", 0.1681, 0.683, 0.7075], ["O", 0.7547, 0.6061, 0.2136], ["B", 0.4611, 0.5048, 0.3167], ["O", 0.2688, 0.1296, 0.7995], ["O", 0.9654, 0.7069, 0.3528], ["O", 0.6065, 0.5983, 0.0431], ["O", 0.4581, 0.0763, 0.9603], ["N", 0.4941, 0.9835, 0.138], ["N", 0.8731, 0.4681, 0.6476], ["O", 0.3968, 0.9319, 0.308], ["O", 0.9828, 0.4321, 0.8595], ["O", 0.061, 0.0834, 0.5151], ["Ga", 0.2796, 0.6505, 0.2611], ["O", 0.6694, 0.9515, 0.0539], ["Ga", 0.0229, 0.9367, 0.5198], ["O", 0.7679, 0.0408, 0.3005], ["B", 0.9031, 0.9263, 0.7264], ["B", 0.007, 0.7164, 0.4551], ["O", 0.2082, 0.9961, 0.5944], ["O", 0.4946, 0.8054, 0.4206], ["O", 0.9394, 0.6827, 0.7755], ["B", 0.47, 0.5642, 0.8057], ["O", 0.8438, 0.837, 0.202], ["O", 0.9014, 0.3475, 0.0761], ["O", 0.9006, 0.5854, 0.9768], ["O", 0.8412, 0.2303, 0.7433], ["O", 0.0072, 0.1276, 0.7606], ["Ga", 0.2359, 0.7495, 0.5065], ["B", 0.5646, 0.4394, 0.4873], ["B", 0.1458, 0.7216, 0.9727], ["O", 0.2936, 0.5511, 0.9806], ["Ga", 0.1768, 0.3439, 0.5974], ["O", 0.5741, 0.0147, 0.3223], ["B", 0.086, 0.3914, 0.8205], ["B", 0.3153, 0.9497, 0.5902], ["B", 0.9025, 0.1553, 0.7951], ["O", 0.1603, 0.2566, 0.0906], ["O", 0.3626, 0.3174, 0.9259], ["N", 0.0601, 0.7997, 0.9769], ["Ga", 0.9802, 0.4719, 0.0366], ["B", 0.4827, 0.98, 0.2547], ["O", 0.9044, 0.9205, 0.8394], ["N", 0.1123, 0.0022, 0.1673], ["B", 0.0564, 0.9791, 0.2554], ["N", 0.0855, 0.7949, 0.5014], ["Ga", 0.5235, 0.6747, 0.1411], ["Ga", 0.1265, 0.1436, 0.8461], ["Ga", 0.8412, 0.9155, 0.3373], ["O", 0.7299, 0.8122, 0.3807], ["B", 0.87, 0.328, 0.4252], ["Ga", 0.3426, 0.1401, 0.6653], ["O", 0.2997, 0.4089, 0.6561], ["O", 0.5354, 0.5377, 0.2346], ["Ga", 0.7343, 0.5044, 0.5929], ["Ga", 0.7944, 0.8767, 0.0663], ["O", 0.561, 0.6261, 0.8245], ["O", 0.8146, 0.9708, 0.6769], ["O", 0.6778, 0.9652, 0.5421]]}, "structure_after_r2scan": {"lattice_angstrom": [[12.362, -0.08, -0.218], [-0.08, 12.139, 0.221], [-0.218, 0.221, 12.136]], "sites_fractional": [["O", 0.2149, 0.1993, 0.5792], ["B", 0.4342, 0.0503, 0.0572], ["B", 0.6548, 0.6061, 0.7512], ["O", 0.373, 0.61, 0.7737], ["O", 0.4796, 0.4528, 0.835], ["O", 0.322, 0.8466, 0.5838], ["O", 0.9249, 0.2916, 0.5208], ["O", 0.1121, 0.2828, 0.9091], ["B", 0.5889, 0.9076, 0.1144], ["O", 0.9101, 0.9603, 0.0221], ["B", 0.1372, 0.3069, 0.0204], ["O", 0.1302, 0.0406, 0.9644], ["N", 0.1146, 0.4563, 0.5109], ["Ga", 0.0653, 0.9174, 0.0344], ["O", 0.3924, 0.0261, 0.6148], ["O", 0.4414, 0.229, 0.7368], ["O", 0.1351, 0.4198, 0.0382], ["Ga", 0.3894, 0.1814, 0.8849], ["B", 0.8, 0.3824, 0.0875], ["O", 0.1632, 0.5997, 0.3737], ["O", 0.1795, 0.4624, 0.8463], ["O", 0.8738, 0.9371, 0.489], ["Ga", 0.7388, 0.6033, 0.9731], ["O", 0.3753, 0.6775, 0.1161], ["O", 0.9641, 0.6512, 0.5335], ["B", 0.4045, 0.8484, 0.3714], ["O", 0.7346, 0.4443, 0.0163], ["O", 0.1666, 0.6889, 0.1793], ["B", 0.7388, 0.2752, 0.2738], ["Ga", 0.619, 0.8923, 0.4307], ["B", 0.1858, 0.507, 0.9587], ["Ga", 0.4367, 0.3772, 0.7007], ["O", 0.739, 0.5704, 0.8201], ["O", 0.3105, 0.7818, 0.3676], ["Ga", 0.8402, 0.4935, 0.2569], ["O", 0.8084, 0.2628, 0.3641], ["B", 0.7941, 0.962, 0.5623], ["Ga", 0.9248, 0.7382, 0.9099], ["N", 0.7442, 0.3721, 0.1981], ["B", 0.4503, 0.3888, 0.9417], ["O", 0.2432, 0.7317, 0.9809], ["O", 0.8585, 0.0967, 0.8881], ["Ga", 0.2001, 0.0926, 0.0966], ["B", 0.3045, 0.6488, 0.0296], ["Ga", 0.9718, 0.4979, 0.5247], ["O", 0.0013, 0.8917, 0.6722], ["O", 0.9701, 0.5327, 0.1864], ["Ga", 0.0579, 0.6324, 0.2568], ["O", 0.6694, 0.4486, 0.4694], ["B", 0.6752, 0.0842, 0.2867], ["O", 0.0732, 0.3411, 0.7185], ["O", 0.1056, 0.5934, 0.9705], ["O", 0.7871, 0.7583, 0.9672], ["Ga", 0.7208, 0.7422, 0.248], ["O", 0.6638, 0.6112, 0.6408], ["B", 0.1798, 0.5492, 0.4758], ["Ga", 0.6146, 0.4578, 0.1171], ["B", 0.8911, 0.9946, 0.9139], ["Ga", 0.2453, 0.5597, 0.7159], ["Ga", 0.0359, 0.7336, 0.6623], ["O", 0.887, 0.4425, 0.3993], ["Ga", 0.9236, 0.3221, 0.6681], ["O", 0.3743, 0.564, 0.3268], ["O", 0.491, 0.4294, 0.3974], ["O", 0.5327, 0.409, 0.5952], ["O", 0.2495, 0.6068, 0.5469], ["O", 0.9972, 0.956, 0.3321], ["O", 0.6603, 0.1941, 0.2594], ["O", 0.5084, 0.3915, 0.0343], ["B", 0.1566, 0.1013, 0.5537], ["Ga", 0.8941, 0.5411, 0.7932], ["O", 0.3433, 0.1011, 0.0925], ["N", 0.5948, 0.7995, 0.1745], ["O", 0.1456, 0.663, 0.7289], ["O", 0.7473, 0.6015, 0.2262], ["B", 0.4656, 0.5086, 0.3154], ["O", 0.2625, 0.1344, 0.8026], ["O", 0.9743, 0.7129, 0.3467], ["O", 0.6049, 0.6002, 0.0362], ["O", 0.4656, 0.073, 0.9517], ["N", 0.4969, 0.9807, 0.1341], ["N", 0.8754, 0.4713, 0.6485], ["O", 0.4005, 0.9446, 0.3068], ["O", 0.9862, 0.4325, 0.8614], ["O", 0.0569, 0.0929, 0.511], ["Ga", 0.2869, 0.666, 0.2635], ["O", 0.6697, 0.9501, 0.0534], ["Ga", 0.0277, 0.9424, 0.5184], ["O", 0.7719, 0.0397, 0.2909], ["B", 0.9148, 0.9322, 0.7234], ["B", 0.0086, 0.7212, 0.4524], ["O", 0.2047, 0.9999, 0.5796], ["O", 0.4938, 0.8168, 0.4296], ["O", 0.9272, 0.6912, 0.7643], ["B", 0.4683, 0.5711, 0.8045], ["O", 0.8408, 0.8322, 0.2033], ["O", 0.9037, 0.3599, 0.074], ["O", 0.8924, 0.585, 0.9577], ["O", 0.841, 0.236, 0.7518], ["O", 0.0009, 0.1258, 0.7627], ["Ga", 0.2359, 0.7569, 0.5039], ["B", 0.5607, 0.4291, 0.4877], ["B", 0.1348, 0.7047, 0.978], ["O", 0.2908, 0.5421, 0.9986], ["Ga", 0.1732, 0.3493, 0.6044], ["O", 0.5812, 0.016, 0.3163], ["B", 0.0861, 0.3878, 0.8295], ["B", 0.3104, 0.9542, 0.5932], ["B", 0.8994, 0.154, 0.7985], ["O", 0.1547, 0.2333, 0.1015], ["O", 0.3656, 0.3195, 0.9236], ["N", 0.0517, 0.7827, 0.9781], ["Ga", 0.9867, 0.4837, 0.0309], ["B", 0.4874, 0.9835, 0.2504], ["O", 0.9114, 0.9162, 0.8377], ["N", 0.1247, 0.9746, 0.169], ["B", 0.0609, 0.9667, 0.2529], ["N", 0.086, 0.798, 0.5045], ["Ga", 0.5233, 0.6715, 0.1345], ["Ga", 0.1226, 0.1401, 0.8485], ["Ga", 0.8425, 0.9141, 0.334], ["O", 0.7306, 0.8105, 0.382], ["B", 0.8726, 0.3284, 0.4284], ["Ga", 0.3362, 0.1453, 0.6702], ["O", 0.2949, 0.4151, 0.6669], ["O", 0.5312, 0.5323, 0.2257], ["Ga", 0.7376, 0.5006, 0.5881], ["Ga", 0.7905, 0.8712, 0.0645], ["O", 0.5606, 0.6327, 0.7995], ["O", 0.8277, 0.9788, 0.6708], ["O", 0.6884, 0.9687, 0.5358]]}, "run_times": ["r²SCAN and HSE06 on the channel's crystal in our DFT code (8 atoms): 85 s on 16 vCPUs (Intel Xeon).", "melt, quench and vibrations of the glass with PET-MAD, 6 runs (131 atoms): 3,171 to 3,318 s each on 4 vCPUs (AMD EPYC).", "r²SCAN relaxation of the glass in our DFT code, 6 runs (131 atoms): 313 to 1,326 s each on 16 vCPUs (Intel Xeon).", "levels of the glass in our DFT code, once with HSE06 and twice with dielectric-dependent PBE0, 6 runs (131 atoms): 345 to 1,066 s each on 16 vCPUs (AMD EPYC, Intel Xeon).", "melt and quench of the insulator on the channel with PET-MAD, 10 runs (265 atoms): 756 to 1,950 s each on 16 vCPUs (AMD EPYC, Intel Xeon).", "r²SCAN relaxation of the stack in our DFT code, 10 runs (265 atoms): 202 to 1,606 s each on 16 vCPUs (AMD EPYC, Intel Xeon)."]}